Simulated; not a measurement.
{"formula": "H10B2N2", "space_group": "Pc", "property": "band gap under pressure", "method": {"name": "r²SCAN+rVV10, from cells of slightly less and more volume with the shape and atoms relaxed, at 0 K", "program": "dft", "known_error": "In our tests of r²SCAN on nine mostly stiff crystals without moments, the gap's dE/d ln V was on average 1.0 eV from the measured one and its dE/dP 7 meV per GPa, though a soft crystal's error per GPa can be many times that."}, "notes": ["Its molecules, chains or layers are only weakly bound to one another, so the modulus, and any slope per GPa, is rough.", "The remaining notes are on the crystal's structure and ground state.", "In a crystal of molecules, the gap in r²SCAN+rVV10 was typically 35 to 45% narrower than by G₀W₀ in our tests."], "caution": "Some of these results are doubtful; see the notes after them.", "structure": {"cell": {"a": 7.271, "b": 4.363, "c": 7.452, "beta": 121.55}, "sites": [["N", "2a", 0, 0.2549, 0], ["N", "2a", 0.4086, 0.2564, 0.2734], ["H", "2a", 0.023, 0.1847, 0.8824], ["H", "2a", 0.1471, 0.2499, 0.3541], ["H", "2a", 0.1825, 0.1351, 0.7266], ["H", "2a", 0.4128, 0.4896, 0.2652], ["H", "2a", 0.4414, 0.1767, 0.164], ["H", "2a", 0.5704, 0.2559, 0.6325], ["H", "2a", 0.6054, 0.128, 1.0057], ["H", "2a", 0.7711, 0.2508, 0.5256], ["H", "2a", 0.8546, 0.1674, 0.967], ["H", "2a", 0.9817, 0.4871, 0.9885], ["B", "2a", 0.1851, 0.144, 0.2262], ["B", "2a", 0.6008, 0.1526, 0.4984]], "relaxed_in": "r²SCAN+rVV10", "starting_structure": "a calculated one from the Materials Cloud three-dimensional crystals database, as copied in the data set Massive Atomic Diversity"}, "values": {"gap_slope_with_pressure_meV_per_GPa": -7.8, "gap_slope_with_log_volume_eV": 0.13, "least_direct_gap_slope_with_log_volume_eV": 0.1, "hydrostatic_bulk_modulus_GPa": 16.6}, "ground_state": {"method": "r²SCAN+rVV10", "program": "dft", "energy_above_hull_meV_per_atom": 50, "band_gap_eV": 6.53, "magnetic_order": "none"}, "notes_on_the_results": {"notes": ["With 2% less and more volume (steps of 0.02 in ln V), and the shape and atoms relaxed, the pressure changes by +0.35 and −0.31 GPa, which is a bulk modulus of 16.6 GPa. Each 1% of volume changes a by 0.03%, b by 0.54% and c by 0.36%, and the angles too.", "The r²SCAN+rVV10 gap changes by −4 meV when squeezed and by +1 meV when stretched, so dE/d ln V is 0.13 eV and dE/dP is −7.8 meV per GPa. The two sides differ, so that slope is rough.", "The least direct gap changes by −4 meV when squeezed and by 0 meV when stretched, so its dE/d ln V is 0.10 eV and its dE/dP is −6.3 meV per GPa. The two sides differ, so that slope is rough.", "A slope of under 1 eV in the volume is within the method's error, so even its sign is unsure."]}, "run_times": {"this_property": ["r²SCAN+rVV10 relaxation in a fixed cell, 9 runs (28 atoms, 180 k-points): from 11 s (1 step) to 25 s (6 steps) on 16 vCPUs (Intel Xeon), summing to 2.4 min.", "r²SCAN+rVV10 single point with band energies, 3 runs (28 atoms, 48 k-points, bands at 56 k-points): 6 to 10 s each on 16 vCPUs (Intel Xeon), summing to 23 s.", "Together these used 45 vCPU-minutes."]}}